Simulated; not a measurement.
{"formula": "InCl3", "space_group": "C2/m", "property": "phonon spectrum", "method": {"name": "harmonic phonons by finite displacements in r²SCAN+rVV10", "program": "The DFT code for the forces and phonopy 4.13 for the dynamical matrices, with our own scripts for the force constants, their interpolation and the sums", "known_error": "In our tests of r²SCAN on insulators without moments, the highest optical frequency at Γ, without any longitudinal shift, was typically 1.3% from the measured one (91 crystals) and the entropy at 298 K 1.2% (62), with nine in ten within about 6 and 4%, but one soft polar mode was 30% too low. Those tests had phonopy's usual interpolation, and not this one, which hasn't been tested against measurement. It's least sure for the softest sound waves, which it can make too stiff or too soft, and so for the displacements, above all in layers, chains or molecules."}, "notes": ["The force constants are from frozen waves at 6 distinct wavevectors, on a superlattice that is at least 12 Å across.", "The LO–TO splitting is from Born charges and ε∞ found by perturbation theory with r²SCAN.", "The optical frequencies at Γ are without the shift of the longitudinal modes.", "The sums over the modes are given whether or not the crystal survives to each temperature, and leave out anharmonicity and thermal expansion.", "An instability between the calculated wavevectors could be missed, as could a weak one to a uniform strain.", "The Debye temperature is that of a Debye spectrum with the same mean frequency, and can lie far from the usual one, which rests on the sound waves.", "Wavevectors q are in the reciprocal axes of the conventional cell. After ≡ comes the shortest equivalent one.", "The remaining notes are on the crystal's structure and ground state.", "The gap of a halide in r²SCAN+rVV10 is typically 25 to 35% too narrow, by our tests."], "caution": "Some of these results are doubtful; see the notes after them.", "values": {"has_imaginary_modes": false, "highest_frequency_cm-1": 304, "optical_frequencies_at_gamma_cm-1": [68, 85, 88, 97, 117, 119, 126, 132, 132, 179, 185, 213, 214, 236, 237, 253, 273, 273, 274, 288, 289], "highest_longitudinal_frequency_at_gamma_cm-1": 301, "frequencies_at_zone_boundary_cm-1": {"q = (0, 0, 1/2)": [23, 24, 48, 68, 84, 87, 101, 119, 119, 121, 131, 132, 178, 180, 212, 217, 236, 237, 253, 268, 274, 288, 288, 304], "q = (1, 0, 0) ≡ (0, 1, 0)": [29, 44, 53, 82, 87, 92, 94, 97, 106, 117, 139, 148, 186, 188, 221, 225, 234, 255, 257, 266, 275, 278, 292, 293], "q = (1/2, 1/2, 0)": [34, 44, 53, 85, 86, 96, 97, 99, 108, 112, 135, 144, 184, 188, 223, 233, 236, 256, 258, 266, 274, 275, 288, 291], "q = (1/2, 1/2, 1/2)": [37, 48, 52, 79, 86, 86, 97, 98, 110, 111, 140, 145, 180, 188, 225, 229, 237, 255, 263, 264, 273, 275, 285, 291], "q = (1, 0, 1/2) ≡ (0, 1, 1/2)": [41, 49, 52, 84, 84, 91, 98, 101, 107, 111, 136, 143, 178, 193, 230, 233, 237, 255, 258, 270, 273, 273, 280, 288]}, "dispersion_cm-1": {"(ζ, 0, 0)": {"ζ = 0": [0, 0, 0, 68, 85, 88, 97, 119, 126, 131, 132, 134, 179, 185, 214, 220, 237, 253, 266, 273, 274, 288, 289, 291], "ζ = 1/4*": [19, 25, 44, 66, 87, 90, 96, 116, 118, 127, 128, 141, 179, 193, 210, 226, 238, 254, 262, 273, 274, 283, 287, 293], "ζ = 1/2*": [39, 48, 60, 68, 85, 93, 97, 99, 113, 124, 124, 147, 174, 208, 213, 235, 236, 254, 255, 271, 272, 278, 282, 294], "ζ = 3/4*": [47, 51, 55, 76, 81, 82, 96, 100, 116, 120, 128, 149, 173, 213, 216, 229, 234, 254, 255, 268, 273, 279, 283, 295], "ζ = 1": [29, 44, 53, 82, 87, 92, 94, 97, 106, 117, 139, 148, 186, 188, 221, 225, 234, 255, 257, 266, 275, 278, 292, 293]}, "(0, ζ, 0)": {"ζ = 0": [0, 0, 0, 68, 85, 88, 97, 117, 126, 131, 132, 139, 179, 185, 213, 220, 236, 253, 273, 273, 274, 288, 288, 289], "ζ = 1/4*": [9, 15, 27, 67, 85, 89, 94, 117, 123, 130, 132, 141, 182, 185, 211, 220, 236, 254, 271, 273, 274, 284, 289, 291], "ζ = 1/2*": [19, 27, 52, 65, 84, 90, 91, 115, 116, 124, 135, 145, 187, 188, 209, 222, 237, 254, 266, 270, 275, 281, 290, 292], "ζ = 3/4*": [27, 37, 59, 73, 82, 91, 92, 106, 110, 119, 137, 147, 188, 188, 215, 224, 237, 254, 261, 267, 275, 279, 292, 293], "ζ = 1": [29, 44, 53, 82, 87, 92, 94, 97, 106, 117, 139, 148, 186, 188, 221, 225, 234, 255, 257, 266, 275, 278, 292, 293]}, "(0, 0, ζ)": {"ζ = 0": [0, 0, 0, 68, 85, 88, 99, 117, 119, 126, 131, 132, 179, 185, 213, 214, 236, 237, 253, 273, 274, 288, 289, 301], "ζ = 1/8*": [8, 8, 17, 68, 86, 87, 100, 117, 119, 125, 131, 132, 179, 183, 214, 214, 236, 237, 254, 273, 274, 288, 289, 302], "ζ = 1/4*": [15, 16, 33, 68, 86, 86, 101, 116, 119, 125, 131, 132, 179, 181, 213, 215, 236, 237, 254, 271, 274, 288, 289, 303], "ζ = 3/8*": [21, 21, 44, 68, 85, 87, 101, 117, 119, 123, 131, 132, 179, 180, 213, 216, 236, 237, 254, 269, 274, 288, 289, 304], "ζ = 1/2": [23, 24, 48, 68, 84, 87, 101, 119, 119, 121, 131, 132, 178, 180, 212, 217, 236, 237, 253, 268, 274, 288, 288, 304]}}, "density_of_states": {"bin_width_cm-1": 20, "percent_of_modes": [0, 4, 7, 5, 14, 8, 8, 3, 3, 4, 5, 8, 8, 12, 10, 0]}, "mean_frequency_cm-1": 169, "mean_frequency_by_element_cm-1": {"In": 130, "Cl": 182}, "debye_temperature_of_the_mean_frequency_K": 324, "widest_gap_cm-1": 18, "branch_groups": [{"branches": 12, "range_cm-1": [0, 150], "kinetic_energy_percent": {"Cl": 63, "In": 37}}, {"branches": 12, "range_cm-1": [168, 304], "kinetic_energy_percent": {"Cl": 87, "In": 13}}], "zero_point_energy_meV_per_atom": 31.4, "vibrational_free_energy_meV_per_atom": {"50 K": 30, "100 K": 26, "200 K": 5, "298 K": -27, "600 K": -166, "1000 K": -410}, "vibrational_entropy_J_per_K_mol_atoms": {"50 K": 5.0, "100 K": 13.1, "200 K": 26.3, "298 K": 35.3, "600 K": 52.1, "1000 K": 64.7}, "isochoric_heat_capacity_J_per_K_mol_atoms": {"50 K": 8.0, "100 K": 15.6, "200 K": 21.6, "298 K": 23.3, "600 K": 24.5, "1000 K": 24.8}, "isochoric_specific_heat_at_298_K_J_per_g_K": 0.422, "mean_on_site_force_constant_N_per_m": {"In": 167, "Cl": 83}, "rms_displacement_along_one_axis_at_298_K_Å": {"In": 0.133, "Cl": 0.148}, "rms_displacement_along_one_axis_at_0_K_Å": {"In": 0.043, "Cl": 0.061}, "rms_displacement_by_axis_at_298_K_Å": {"In": {"a": 0.122, "b": 0.12, "c": 0.15}, "Cl": {"a": 0.146, "b": 0.144, "c": 0.153}}}, "measured": ["Measured: heat capacity 95.3 J/(mol K) (298 K).", "Measured: heat capacity 95.3 J/(mol K), or 23.8 J/(K·mol of atoms) (298 K).", "Measured: standard entropy 141 J/(mol K) (298 K).", "Measured: standard entropy 141 J/(mol K) (monoclinic, 298 K).", "Measured: standard entropy 34.5 J/(K·mol of atoms) (monoclinic)."], "structure": {"cell": {"a": 6.413, "b": 11.092, "c": 6.277, "beta": 109.52}, "sites": [["In", "4g", 0, 0.1664, 0], ["Cl", "4i", 0.2269, 0, 0.2457], ["Cl", "8j", 0.2458, 0.1751, 0.758]], "relaxed_in": "r²SCAN+rVV10", "starting_structure": "a calculated one from the Materials Cloud three-dimensional crystals database, as copied in the data set Massive Atomic Diversity"}, "ground_state": {"method": "r²SCAN+rVV10", "program": "dft", "energy_above_hull_meV_per_atom": 0, "magnetic_order": "none"}, "notes_on_the_results": {"notes": ["For the interpolation, each force constant, apart from the dipoles' part, which is summed by Ewald's method, is shared among its pair's periodic images, with weights that fall as the seventh power of their distance, and the shares are then adjusted to meet Born and Huang's conditions of rotational invariance and zero stress. That leaves the modes at the superlattice's own wavevectors as they were calculated.", "The zone's boundary is listed only where a wave doubles the cell. The softest mode there has 54% of its kinetic energy on In and 46% on Cl, and moves the atoms mostly along a.", "The displacements are rough, since they rest on long waves that slide layers, chains or molecules past one another.", "The dispersion's lines are in the reciprocal axes of the conventional cell, and run from Γ up to the wave that doubles the primitive cell. A point with * is interpolated, which is least sure for the lowest branches, and can make a real mode imaginary, or an imaginary one real. At ζ = 0 the longitudinal modes have their shift for that direction."]}, "run_times": {"this_property": ["r²SCAN+rVV10 single point, 60 runs: from 12 s (8 atoms, 48 k-points) to 23 s (16 atoms, 24 k-points) on 4 vCPUs (AMD EPYC), summing to 18 min.", "r²SCAN DFPT permittivity and Born charges with their ground state (8 atoms, 40 k-points, further k-points of its own for the field's response): 10 s on 16 vCPUs (AMD EPYC).", "phonopy, phonon spectrum and thermal properties from given force constants (8 atoms): 3 s on 4 vCPUs (AMD EPYC).", "phonopy, phonon spectrum and thermal properties from given force constants (8 atoms): 7 s on 1 vCPU (Intel Xeon).", "phonopy, phonon density of states from given force constants (8 atoms): 3 s on 1 vCPU (Intel Xeon).", "phonopy, phonon dispersion from given force constants (8 atoms): 1 s on 1 vCPU (Intel Xeon).", "Together these used 77 vCPU-minutes."]}}